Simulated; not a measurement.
{"formula": "Rh2IrZn", "space_group": "Cm", "property": "Bader charges", "method": {"name": "r²SCAN, with Bader's analysis of the density", "program": "our DFT code", "known_error": "In our tests on over 100 crystals, our DFT code's and VASP's mean charges of an element differed by 0.01 e in the median, and by about 0.3 e at most, in perchlorates, where our DFT code's match a calculation with all the electrons."}, "notes": ["A Bader charge is not an oxidation state: in a salt it's usually smaller, and in an alloy it also counts how the atoms share the space.", "Our own script averages the atoms' charges, and gives any maximum of the density on a bond between two like atoms of a non-metal or metalloid to those atoms.", "Electrons between the atoms, as in an electride, count as an atom's unless the density has a maximum there.", "The values leave out spin–orbit coupling."], "structure": {"cell": {"a": 8.889, "b": 2.715, "c": 4.64, "beta": 100.33}, "sites": [["Rh", "2a", 0, 0, 0], ["Rh", "2a", 0.25, 0, 0.7297], ["Ir", "2a", 0.5039, 0, 0.5053], ["Zn", "2a", 0.7516, 0, 0.2317]], "relaxed_in": "r²SCAN", "starting_structure": "a calculated one from the Alexandria database"}, "values": {"mean_charges_e": {"Rh": -0.11, "Ir": -0.31, "Zn": 0.53}, "mean_basin_volumes_Å3": {"Rh": 14.3, "Ir": 16.0, "Zn": 10.4}}, "ground_state": {"method": "r²SCAN", "program": "our DFT code", "energy_above_hull_meV_per_atom": 66, "magnetic_order": "none"}, "run_times": {"this_property": ["Our DFT code, r²SCAN single point with Bader charges (4 atoms, 3,960 k-points): 12 s on 16 vCPUs (AMD EPYC)."]}}